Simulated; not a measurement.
{"material": "amorphous SiO₂/largely crystalline HfO₂ with an oxide layer of 50% Al and 50% Mg, at 3.6×10¹⁴ cations/cm²", "family": "thinner and thicker dipole layers between amorphous silica and largely crystalline hafnia", "design": {"dopant": "Mg", "codopant": "Al", "share": 50, "cations": 4}, "added_cations_1e14_per_cm2": {"Al": 1.81, "Mg": 1.81}, "method": "Learned potentials made this structure. NEP89 quenched the two films, and PET-MAD relaxed them, and then, with every mass set to 25 u, melted the middle of the stack at 5000 K, held it at 3200 K for 4.5 ps, cooled it to 1400 K in 9 ps and then to 100 K, and relaxed it. r²SCAN at 500 eV (PAW, Γ point, dipole correction) then relaxed it for up to 12 steps, towards 0.12 eV/Å. Atoms tagged 0 stayed where the potentials put them, and those tagged 2 moved as one body. The undoped stacks' and crystalline oxides' values were calculated beforehand in the DFT code, with the same PAW files. A threshold shift is the vacuum step of a blank, which is the same stack with a layer of HfO₂, less this stack's. The blank's layer has as many cations as this one. What HSE06 adds to the blank is taken from a blank with eight. No cell was tested for whether bonds still join the silica to the hafnia.", "check_against_measurements": "At this dose the method failed its check. With La, Al and Y, mean shifts from the blank were 0.165 V off, where predicting no shift gives 0.166, though the three came out in the measured order. From the stack with no layer, which wasn't the check's zero, they were 0.05 V off. The measured values were interpolated or scaled from other doses, and the other elements and quantities are unchecked at this one. Measured with Al alone, in other stacks: +40 mV for each 10¹⁴/cm² (Suarez-Segovia et al., IEEE Electron Device Letters), and +0.12 V for 0.56 nm of its oxide (Zheng et al., IEEE Transactions on Electron Devices, 2022). Measured with Mg alone, in other stacks: −0.2 V (Ritzenthaler et al., ICICDT 2015) and −0.5 V (Sato et al., VLSI Symposium 2008), both at unknown doses.", "limits": "There is no silicon channel, gate metal or fixed charge, and the layer was put at the interface by hand. The potentials have no explicit long-range electrostatics. PET-MAD's energies favour large dipoles more than r²SCAN's do, so it probably exaggerates differences between layers. The slab's free faces can set its gap. The melt's height is fixed by an assumed volume for each oxide, which the added thickness mostly repeats.", "note": "This is one small glass. Its step scatters from glass to glass by 0.6 to 1.2 V, depending on the layer, so only the mean of many is a prediction. A state's shares are as the DFT code divides it among the atoms, and another division would give other shares.", "zero_of_the_shifts": "The blank only adds HfO₂ to HfO₂, which should shift nothing, yet its vacuum step lies 0.21 ± 0.05 V from that of the stack with no layer, for an unknown cause. So the zero of these shifts is unsure by about that much, and those from the blank were mostly more negative than the measured ones. This layer's mean shift is negative from the blank and positive from the stack with no layer, so the calculation doesn't show which way it moves a threshold.", "threshold_shift_of_all_cells_V": {"mean": -0.054, "standard_error": 0.075, "cells": 126, "mean_from_the_stack_with_no_layer": 0.156}, "r2SCAN": {"vacuum_step_hafnia_less_silica_eV": -1.865, "slab_gap_eV": 4.192, "highest_filled_state_shares": {"Si": 0.03, "O": 0.95, "Hf": 0.01, "Al": 0.0, "Mg": 0.01}, "lowest_empty_state_shares": {"Si": 0.0, "O": 0.4, "Hf": 0.59, "Al": 0.0, "Mg": 0.01}, "threshold_shift_V": -0.543, "largest_force_left_eV_per_angstrom": 0.085, "dopants": {"Al": {"effective_coordination_number": 3.91, "oxygen_bond_angstrom": 1.757, "share_of_its_oxygens_on_Si": 0.5, "share_of_its_oxygens_on_Hf": 0.62}, "Mg": {"effective_coordination_number": 3.97, "oxygen_bond_angstrom": 2.039, "share_of_its_oxygens_on_Si": 0.33, "share_of_its_oxygens_on_Hf": 0.78}}, "Si_O_Si_bridges": 41, "oxygens_on_one_Si": 13, "O_O_bonds": 0}, "structure_from_the_learned_potentials": {"cell_angstrom": [10.5, 10.5, 27.0], "elements": "Si O O O O O Si O O O O O Si Si O Si O O O Si O O O Si O Si Si Si O O Si Si O Si Si Si O O O Si Si O Si O O Si O O O O O Si O Si O O O O Si O Si O Si O O O O O O O O O O O O O O O Hf Hf O O O O O Hf Hf Hf Hf O O O O O O O Hf O Hf Hf O Hf O Hf Hf O O O O O Hf O O O O O O Hf O O O Hf O O Hf Hf O Hf O O Hf O Hf Hf O Hf O O O O O O Hf Hf Al O Al Mg O O O Mg O", "tags": "110111110011111110000100100001110110001000001000001010101010001011100111111222121221212111212211212222212221112112122112121111122212212211122211111111111", "positions_angstrom": [[10.174, 1.528, 11.567], [8.82, 7.05, 16.193], [5.498, 1.942, 7.598], [5.357, 8.241, 11.605], [8.547, 1.691, 11.569], [3.638, 8.346, 9.534], [2.696, 7.033, 9.185], [5.534, 2.532, 14.021], [8.62, 5.064, 6.498], [3.021, 6.167, 7.804], [4.19, 1.06, 12.377], [8.132, 4.246, 10.882], [5.041, 8.859, 10.179], [7.563, 2.941, 11.675], [4.177, 6.291, 12.785], [9.749, 7.055, 14.806], [6.849, 6.072, 12.142], [2.45, 4.68, 5.595], [6.457, 4.384, 7.827], [3.416, 8.642, 6.059], [3.221, 0.674, 7.238], [8.066, 5.992, 9.1], [1.993, 8.897, 6.855], [6.089, 3.212, 6.776], [1.699, 7.388, 12.391], [8.752, 9.887, 7.12], [2.376, 6.126, 6.29], [6.188, 8.374, 7.61], [5.011, 3.895, 5.772], [3.87, 1.866, 9.755], [2.673, 6.194, 12.056], [4.887, 1.36, 10.941], [9.232, 0.253, 5.821], [8.194, 5.865, 10.7], [1.483, 3.544, 13.329], [0.744, 7.982, 7.382], [3.233, 3.182, 7.591], [9.786, 8.64, 7.293], [1.169, 7.604, 8.925], [7.53, 5.58, 7.614], [8.826, 3.444, 6.4], [0.48, 1.343, 7.438], [0.002, 1.269, 5.879], [3.533, 9.895, 5.029], [2.888, 6.046, 10.428], [3.462, 3.5, 5.992], [7.404, 2.807, 5.928], [4.726, 8.61, 6.992], [8.807, 0.345, 8.44], [3.287, 2.171, 5.085], [6.133, 7.78, 14.031], [3.953, 1.818, 8.14], [10.386, 0.094, 12.308], [2.821, 0.724, 5.632], [2.113, 4.73, 12.465], [9.991, 2.781, 5.472], [6.108, 2.432, 11.145], [9.069, 2.975, 7.942], [5.579, 7.096, 12.686], [6.768, 6.92, 7.192], [9.789, 1.638, 8.499], [0.836, 6.633, 6.452], [4.164, 1.769, 13.856], [7.237, 9.408, 6.946], [5.299, 10.437, 10.314], [10.487, 1.702, 9.965], [0.436, 2.749, 12.36], [3.229, 7.18, 5.378], [1.272, 0.677, 5.118], [9.243, 6.866, 11.253], [7.752, 3.462, 13.215], [6.226, 8.389, 9.2], [0.562, 5.222, 17.641], [10.008, 10.132, 16.534], [8.691, 1.711, 18.295], [9.98, 5.256, 21.922], [1.923, 5.262, 21.961], [7.491, 3.514, 20.153], [2.036, 1.859, 15.929], [0.775, 0.006, 21.542], [0.729, 6.961, 15.555], [10.017, 3.506, 19.965], [1.924, 8.755, 21.961], [9.577, 8.408, 13.944], [4.724, 5.268, 21.903], [8.236, 0.042, 17.235], [3.355, 8.76, 20.427], [9.837, 3.469, 17.847], [1.976, 5.207, 16.285], [6.337, 9.92, 16.655], [4.726, 1.767, 21.905], [8.71, 8.75, 18.334], [10.017, 7.008, 19.965], [4.766, 7.012, 19.944], [1.102, 8.385, 17.845], [6.014, 2.422, 16.842], [8.608, 5.264, 20.449], [3.872, 8.758, 18.276], [8.607, 1.764, 20.449], [0.775, 7.008, 21.544], [7.493, 7.016, 20.154], [6.016, 0.016, 21.536], [4.724, 8.765, 21.901], [2.173, 8.613, 16.042], [0.776, 3.507, 21.544], [2.237, 0.008, 20.143], [4.765, 3.511, 19.948], [1.41, 9.568, 14.566], [8.71, 5.381, 18.362], [3.369, 5.222, 18.309], [6.017, 3.515, 21.536], [1.096, 4.186, 14.789], [6.157, 7.269, 16.717], [7.164, 5.265, 21.966], [3.743, 1.712, 18.292], [2.239, 3.511, 20.146], [9.98, 8.764, 21.921], [10.147, 10.441, 14.446], [4.15, 9.064, 15.73], [1.926, 1.757, 21.961], [5.872, 5.12, 17.92], [6.017, 7.015, 21.533], [6.712, 4.94, 14.987], [3.228, 6.76, 16.251], [4.55, 6.845, 17.843], [7.406, 5.574, 16.745], [0.476, 1.653, 14.809], [3.356, 1.76, 20.429], [7.167, 1.767, 21.971], [7.489, 0.017, 20.155], [4.625, 3.475, 17.807], [7.164, 8.767, 21.967], [3.355, 5.263, 20.429], [4.395, 0.01, 17.29], [2.236, 7.011, 20.142], [8.607, 8.766, 20.447], [8.534, 3.768, 16.342], [0.855, 2.263, 17.534], [2.304, 0.033, 16.963], [4.764, 0.014, 19.948], [9.984, 1.757, 21.917], [10.015, 0.004, 19.962], [10.064, 7.182, 17.88], [7.138, 2.668, 15.197], [7.678, 5.203, 13.548], [3.199, 3.579, 16.342], [5.802, 8.535, 15.553], [10.458, 8.103, 12.105], [9.239, 5.811, 13.952], [3.908, 1.037, 15.302], [2.725, 2.559, 13.809], [0.747, 10.425, 18.214], [8.166, 0.921, 15.279]]}, "structure_after_r2SCAN": {"cell_angstrom": [10.5, 10.5, 27.0], "elements": "Si O O O O O Si O O O O O Si Si O Si O O O Si O O O Si O Si Si Si O O Si Si O Si Si Si O O O Si Si O Si O O Si O O O O O Si O Si O O O O Si O Si O Si O O O O O O O O O O O O O O O Hf Hf O O O O O Hf Hf Hf Hf O O O O O O O Hf O Hf Hf O Hf O Hf Hf O O O O O Hf O O O O O O Hf O O O Hf O O Hf Hf O Hf O O Hf O Hf Hf O Hf O O O O O O Hf Hf Al O Al Mg O O O Mg O", "tags": "110111110011111110000100100001110110001000001000001010101010001011100111111222121221212111212211212222212221112112122112121111122212212211122211111111111", "positions_angstrom": [[9.925, 1.337, 11.498], [8.271, 6.758, 16.072], [5.498, 1.942, 7.598], [5.251, 8.083, 11.576], [8.306, 1.502, 11.349], [3.581, 8.232, 9.543], [2.617, 6.959, 9.189], [5.034, 2.374, 13.986], [8.62, 5.064, 6.498], [3.021, 6.167, 7.804], [3.865, 0.867, 12.302], [7.944, 4.094, 10.901], [4.975, 8.754, 10.169], [7.343, 2.743, 11.592], [3.976, 6.085, 12.698], [9.25, 6.776, 14.72], [6.622, 5.869, 12.084], [2.45, 4.68, 5.595], [6.457, 4.384, 7.827], [3.416, 8.642, 6.059], [3.221, 0.674, 7.238], [8.016, 5.915, 9.132], [1.993, 8.897, 6.855], [6.089, 3.212, 6.776], [1.475, 7.128, 12.462], [8.752, 9.887, 7.12], [2.376, 6.126, 6.29], [6.188, 8.374, 7.61], [5.011, 3.895, 5.772], [3.729, 1.774, 9.728], [2.459, 5.974, 12.026], [4.662, 1.223, 10.937], [9.232, 0.253, 5.821], [8.054, 5.716, 10.728], [1.151, 3.365, 13.224], [0.744, 7.982, 7.382], [3.233, 3.182, 7.591], [9.786, 8.64, 7.293], [1.119, 7.579, 8.922], [7.53, 5.58, 7.614], [8.826, 3.444, 6.4], [0.48, 1.343, 7.438], [0.002, 1.269, 5.879], [3.533, 9.895, 5.029], [2.686, 5.926, 10.402], [3.462, 3.5, 5.992], [7.404, 2.807, 5.928], [4.726, 8.61, 6.992], [8.807, 0.345, 8.44], [3.287, 2.171, 5.085], [5.842, 7.559, 14.006], [3.953, 1.818, 8.14], [10.062, -0.106, 12.245], [2.821, 0.724, 5.632], [1.933, 4.472, 12.376], [9.991, 2.781, 5.472], [5.856, 2.307, 11.14], [9.069, 2.975, 7.942], [5.369, 6.896, 12.624], [6.768, 6.92, 7.192], [9.789, 1.638, 8.499], [0.836, 6.633, 6.452], [3.723, 1.516, 13.799], [7.237, 9.408, 6.946], [5.17, 10.33, 10.337], [10.448, 1.606, 9.974], [0.055, 2.596, 12.323], [3.229, 7.18, 5.378], [1.272, 0.677, 5.118], [9.1, 6.689, 11.323], [7.43, 3.124, 13.174], [6.196, 8.361, 9.202], [-0.001, 4.885, 17.538], [9.488, 9.834, 16.451], [8.142, 1.373, 18.169], [9.387, 4.889, 21.786], [1.33, 4.895, 21.826], [6.898, 3.147, 20.018], [1.535, 1.499, 15.813], [0.182, -0.36, 21.406], [0.192, 6.688, 15.538], [9.425, 3.139, 19.829], [1.331, 8.388, 21.826], [9.134, 8.142, 13.876], [4.132, 4.901, 21.767], [7.713, -0.31, 17.154], [2.763, 8.394, 20.291], [9.301, 3.132, 17.722], [1.475, 4.877, 16.236], [5.806, 9.604, 16.607], [4.133, 1.4, 21.769], [8.153, 8.394, 18.208], [9.424, 6.641, 19.83], [4.173, 6.646, 19.809], [0.558, 8.072, 17.76], [5.527, 2.078, 16.752], [8.015, 4.897, 20.314], [3.294, 8.39, 18.149], [8.015, 1.397, 20.313], [0.183, 6.642, 21.408], [6.9, 6.649, 20.018], [5.423, -0.351, 21.401], [4.132, 8.398, 21.765], [1.656, 8.294, 15.937], [0.184, 3.14, 21.408], [1.644, -0.359, 20.008], [4.172, 3.144, 19.813], [0.897, 9.331, 14.506], [8.132, 5.033, 18.235], [2.796, 4.87, 18.177], [5.425, 3.148, 21.401], [0.687, 3.998, 14.642], [5.618, 6.962, 16.643], [6.572, 4.899, 21.83], [3.189, 1.364, 18.168], [1.647, 3.144, 20.011], [9.388, 8.397, 21.785], [9.612, 10.196, 14.371], [3.644, 8.73, 15.623], [1.334, 1.39, 21.825], [5.3, 4.777, 17.756], [5.425, 6.648, 21.398], [6.253, 4.661, 14.846], [2.712, 6.42, 16.123], [4.001, 6.494, 17.715], [6.861, 5.28, 16.624], [-0.074, 1.401, 14.752], [2.764, 1.393, 20.294], [6.575, 1.4, 21.836], [6.896, -0.35, 20.019], [4.101, 3.108, 17.673], [6.572, 8.4, 21.831], [2.763, 4.896, 20.293], [3.864, -0.343, 17.218], [1.644, 6.644, 20.006], [8.014, 8.399, 20.312], [8.012, 3.45, 16.219], [0.339, 1.957, 17.405], [1.791, -0.306, 16.864], [4.171, -0.353, 19.812], [9.392, 1.391, 21.782], [9.423, -0.363, 19.826], [9.541, 6.845, 17.746], [6.664, 2.34, 15.113], [7.308, 4.869, 13.474], [2.675, 3.228, 16.232], [5.31, 8.246, 15.487], [10.281, 7.971, 12.151], [8.846, 5.49, 13.887], [3.45, 0.716, 15.201], [2.252, 2.241, 13.734], [0.221, 10.082, 18.102], [7.632, 0.556, 15.163]]}, "run_times": ["melt and quench of 2 cells with the learned potential PET-MAD, 64 runs (153 atoms): 1,910 to 5,342 s each on 4 vCPUs (AMD EPYC, Intel Xeon).", "r²SCAN relaxation, 128 runs (153 atoms): 105 to 599 s each on 16 vCPUs (AMD EPYC, Intel Xeon).", "HSE06 single point, 3 runs (153 atoms): 315 to 392 s each on 16 vCPUs (AMD EPYC)."]}